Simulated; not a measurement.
{"formula": "Ga4Sb3As", "space_group": "P-43m", "property": "barrier to an ion's migration", "of": {"ion": "Ga", "charge": 3, "mechanism": "interstitial", "path": "the easiest"}, "method": {"name": "r²SCAN+rVV10 in a supercell, on paths from nudged elastic bands in the learned potential PET-MAD", "program": "The DFT code, with UPET 0.3.1 and ASE 3.30 for the paths", "known_error": "For insulators' own interstitials we have compared only four barriers with measurements, and plain r²SCAN was 0.2 to 0.4 eV too low for F in three fluorites, and 0.06 for Ag in AgBr; the highest of those barriers is about 1.0 eV."}, "notes": ["The barrier is the least energy, above the lowest form of one isolated interstitial, at which the hops that were found join into an endless path. The energy to make the interstitial, its binding to other defects, and zero-point motion are left out.", "The potential's own values, the hops' lengths and the size corrections come from structures that the learned potential PET-MAD relaxed and DFT didn't. The potential was trained on r²SCAN, and has no notion of charge.", "Each energy has its own size correction, for the strain between the defect and its periodic copies, which the potential finds in a cell of 256 atoms.", "The search follows a limited number of forms and hops, and can miss a lower path.", "Fixed settings of the search for hops, unless a run says otherwise: BFGS relaxes the defect's forms to 0.015 eV/Å or for 150 steps, whichever comes first. A band starts with 5 to 9 images between its ends, and has springs of 1 eV/Å² and the improved tangent. FIRE moves it to 0.3 eV/Å or for 25 steps, and then, with its top image climbing and looser limits for the others, to 0.04 eV/Å or for 80 steps. A band that passes a resting place is split there. A top image that hasn't settled is then moved on its own, by BFGS. A hop is given up if its ends relax to other places, if over 0.12 eV/Å is left on its top image, or if an atom jumps over 2.2 Å between images. In a larger cell BFGS relaxes each form and saddle to 0.01 eV/Å or for 110 steps, with a saddle kept from moving along its band. Any band still running 120 minutes into the search is stopped, and so is any relaxation at 180 minutes.", "Fixed settings of DFT's correction of a hop: it takes up to 10 quasi-Newton steps, which start from the potential's force constants and move no atom over 0.2 Å. They end once the next is predicted to change the energy by under 0.02 eV, or 0.06 after the last that is allowed, and that change is added. A saddle whose first forces reach 0.15 eV/Å (rms) is also tested by a step off it, if any step is left.", "The values leave out spin–orbit coupling.", "The remaining notes are on the crystal's structure and ground state.", "With spin–orbit coupling a gap in r²SCAN+rVV10 is usually too narrow, so it needn't be nearer the real one than the gap without."], "caution": "The crystal's structure or ground state is in some doubt; see the notes after the results.", "structure": {"cell": {"a": 5.993}, "sites": [["Ga", "4e", 0.241, 0.241, 0.241], ["Sb", "3c", 0, 0.5, 0.5], ["As", "1a", 0, 0, 0]], "relaxed_in": "r²SCAN+rVV10", "starting_structure": "an ordered model of a disordered alloy, made by putting other elements into a structure from the Materials Project or the Crystallography Open Database and relaxing it with the learned potential PET-OMat"}, "values": {"barrier_eV": 1.26, "path_crosses_the_crystal": "in all three directions", "hops_calculated_in_DFT": [{"between": "form B and form C", "length_Å": 2.56, "direction": "along ⟨111⟩", "saddle_above_the_lowest_form_eV": 1.26}, {"between": "form A and form B", "atoms_move_by_Å": [2.68, 2.55], "saddle_above_the_lowest_form_eV": 1.27}], "neighbours_of_the_moving_ion": {"at_the_limiting_saddle": "1 As at 2.53 Å, 3 Ga at 2.64 to 2.72 Å and 2 Sb at 2.69 Å", "nearest_other_atom_there": "Ga at 3.81 Å", "nearest_As_there_had_they_not_moved": "2.41 Å"}, "size_correction_in_the_barrier_eV": -0.02, "by_the_learned_potential_alone": {"barrier_eV": 1.05, "energies_along_the_limiting_hop_without_size_correction_eV": [0.25, 0.41, 0.8, 1.07, 0.91, 0.55, 0.41], "limiting_hop_bows_by_Å": 0.0}}, "ground_state": {"method": "r²SCAN+rVV10", "program": "dft", "energy_above_hull_meV_per_atom": 24, "magnetic_order": "none"}, "notes_on_the_results": {"notes": ["The supercell has 64 atoms and repeats every 12.0 Å, with the crystal's lattice held. The interstitial is made by adding Ga³⁺, against a uniform background charge, so no polaron goes with it. The crystal's gap is too narrow to tell whether the interstitial keeps that charge, or passes some of it to the bands.", "As the potential relaxes it, without DFT, the interstitial can rest in several forms. Form A is at (0.50, 0.50, 0.50), with 4 Ga at 2.81 Å and 6 Sb at 3.04 Å. Form B, which is 0.26 eV higher, is at (0.00, 0.00, 0.50), with 4 Ga at 2.66 Å, 2 As at 3.03 Å and 4 Sb at 3.08 Å. Form C, which is 0.39 eV higher, is at (0.24, 0.24, 0.76), with 1 As at 2.61 Å and 3 Sb at 2.73 Å.", "On the potential's interstitial and saddle, r²SCAN+rVV10 found forces of 0.09 eV/Å (rms). Relaxing them in r²SCAN+rVV10 moved atoms by up to 0.05 Å. That took 1 step for the interstitial and 1 step for the saddle.", "In the supercell the potential has 1.07 eV for the saddle that limits its own easiest path, and on the same structures, with no atom moved, a second potential, PET-OMat, has 1.30 eV.", "The remaining notes are on the crystal's structure and ground state.", "In r²SCAN+rVV10, a gap as narrow as this crystal's is often half the real one, or less."]}, "run_times": {"this_property": ["The learned potential PET-MAD, relaxations and nudged elastic bands for an interstitial's hops (65 atoms, at least 4 paths, minima and saddles relaxed again with 257 atoms): 3.5 min on 16 vCPUs (Intel Xeon).", "The learned potential PET-MAD, finite-difference Hessian to precondition DFT's steps, 3 runs (65 atoms): 69 to 77 s each on 4 vCPUs (AMD EPYC), summing to 3.6 min.", "r²SCAN+rVV10 single point, 2 runs (65 atoms, 4 k-points, charged cell): 33 to 42 s each on 4 vCPUs (AMD EPYC).", "r²SCAN+rVV10 single point, 5 runs (65 atoms, 4 k-points, charged cell): 16 to 19 s each on 16 vCPUs (AMD EPYC), summing to 89 s.", "Together these used 99 vCPU-minutes."]}}